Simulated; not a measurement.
{"reaction": "[NbO(OH)₃(H₂O)₂] + C₂H₅NO₂ ⇌ [NbO(C₂H₄NO₂)(OH)₂(H₂O)] + 2 H₂O", "what": "Exchange of hydroxide, oxide or water for C₂H₅NO₂, to give Nb(V) with 1 × glycinate, at a net charge of 0", "ligand": {"name": "glycinate", "as_a_neutral_molecule": "C₂H₅NO₂", "SMILES_without_its_movable_protons,_and_with_its_donors_numbered": "[NH2:1]CC([O-:2])=[O:3]"}, "about": "An equilibrium in water at 25 °C and infinite dilution, of the sort that decides what wet etches, cleans and polishes dissolve and keep in solution. A complex here has one central atom, and is given in its lowest form found, with whatever number of bound waters that has. Ions and ligands are crossed to fill series, so many of these species would really precipitate, polymerise or react further, or form too slowly to be seen, and none of that is considered.", "series": ["Exchange of hydroxide, oxide or water for C₂H₅NO₂, to give M(V) with 1 × glycinate, at a net charge of 0", "Exchange of hydroxide, oxide or water for L, with a charge of 0, to give Nb(V) with 1 × L, at a net charge of 0", "Exchange of hydroxide, oxide or water for C₂H₅NO₂, to give Nb(V) with n × glycinate, at a net charge of 0", "Exchange of hydroxide, oxide or water for C₂H₅NO₂, to give Nb(V) with 1 × glycinate, at a net charge of q"], "method": {"solvent": "There are two models of the water, both inside a continuum. The fuller one gives each solute 12 explicit outer waters, beyond any that are bound to its centre. The other has no outer waters. The continuum has no hydrogen bonds, and hydrates small or highly charged ions too weakly, so without outer waters a reaction that neutralises charge is often too favourable by many powers of ten.", "structures": "The learned potential OrbMol-v2, with a cheap continuum and corrections from DFT, searched the number of bound waters, the donors, the protons' places, the shape and the conformation. The lowest forms were then relaxed in B3LYP-D4 by PySCF, in C-PCM water with SMD's radii, with def2-SVP on H to F, def2-TZVP on heavier atoms (less the main groups' f functions), and diffuse functions on N, chalcogens and halogens. They were ranked by their free energy in ωB97M-V, the main method, less 8 kJ/mol for each bound water, which is our estimate of its gain from outer waters. The lowest was given outer waters, as were any close second and any likely form with one or two more bound waters, which may last only among outer ones. The lowest of those was then taken, by that method and the potential's vibrations, or by DFT's own where those were in doubt. It's used in every method. The model with no outer waters uses the form from which that cluster was begun, which needn't be its own lowest. Except under its clusters, a species is described below as it is with no outer waters.", "outer_waters": "The learned potential searched about 250 arrangements of the outer waters on that form, and B3LYP-D4 relaxed the whole of the likeliest cluster in which the solute keeps its protons and ligands. Its vibrations are from one-sided differences of DFT's forces, less the potential's estimate of their anharmonic error. A solute X has the chemical potential of X(H₂O)₁₂, less that of (H₂O)₁₂ at a twelfth of the liquid's concentration. One minimum so stands for the liquid's many arrangements. Bound waters may come off as it relaxes, which leaves more than 12 outer ones, and those further ones are subtracted at water's own chemical potential. The solute's conformation isn't searched again among the waters, so it may keep an inner hydrogen bond that they would really open. A free ligand, or an ion with only water's ligands, usually has the mean of two or three independent searches. Any CCSD(T) value with outer waters is ωB97M-V's, plus what CCSD(T) changes in the reaction without them, in which each proton is for this counted as H₃O⁺ less H₂O. There is none if a species has another form among the waters.", "free_energies": "All methods share the terms for nuclear motion: a rigid rotor with B3LYP-D4's unscaled harmonic vibrations, from differences of its forces, with Grimme's free-rotor entropy for modes under about 100 cm⁻¹. Small imaginary wavenumbers, which waters' nearly free turns often give, count as real. The terms include the spin's multiplicity and the symmetry number, which for a complex and its clusters is that of its donors on the nearest ideal polyhedron, halved if it's chiral and its ligand isn't. A linear complex has the whole molecule's, if that is larger. Other forms, conformers and orbital degeneracy aren't counted. Solutes are at 1 mol/L, and water is the pure liquid.", "stand_ins": "So it searched again, with a closed-shell element standing in for the centre, for the outer waters of [NbO(OH)₃(H₂O)₂], and for the outer waters of [NbO(C₂H₄NO₂)(OH)₂(H₂O)]. DFT relaxed both results with the real element, and the second was taken if it was clearly lower or a new form.", "energies": "Final energies are single points by PySCF, in the def2-TZVPD basis with density fitting, in SMD's continuum of water at 25 °C, with SMD18's radii for Br and I and at least 2 Å for each metal. Elements past Kr have def2's scalar-relativistic core potentials, and there is no other relativity, no spin–orbit coupling and no counterpoise correction. The second continuum is C-PCM, with 1.2 times the van der Waals radii (1.32 Å for H, and at least 2.4 Å for metals) and no surface tensions. The values in a vacuum are on the same structures. There most ions with two or more negative charges don't bind their last electrons, which only the basis holds in. CCSD(T) is a composite estimate of its basis limit in a vacuum, with ωB97M-V's solvation energy added: Hartree–Fock in quadruple zeta, MP2's correlation extrapolated from triple and quadruple zeta (both by PySCF), and Psi4's DLPNO-CCSD(T) less its local MP2 in triple zeta, with its normal cut-offs, but for a tight one on pairs and looser ones on triples. The bases are jun-cc-pV(n+d)Z for H, B to F and Al to Cl, cc-pwCVnZ for the d block, and aug-cc-pwCVnZ less its highest diffuse shell for the heavier p block, with core potentials from Cu on. The d block's outer cores and the heavier p block's d shells are correlated, and other cores are frozen. On 14 small reactions of ours, the local approximation was 0.014 eV (0.6% of their mean size) from canonical CCSD(T) on average, and at most 0.04 eV (3%), and bound every complex a little too weakly. The local approximation can err more for a metal's oxo ions than for other species. On seven such reactions it was within 0.04 eV of canonical CCSD(T) for four, and off by 1.0, 2.2 and 2.3 powers of ten for the rest, the last being for HMnO₄'s pKa with no outer waters, which it puts at −2.0 against the canonical −4.3 (about 50% off).", "water": "With outer waters, a water molecule's chemical potential is the step from (H₂O)₁₂ to (H₂O)₁₃, by the means of about 16 searches of each. Without them, it's that of one molecule in the continuum, at 55.34 mol/L.", "properties": "Charges, spins and Wiberg's bond orders are of ωB97M-V's orbitals in SMD, in intrinsic atomic orbitals that are built on the free atoms' Hartree–Fock orbitals. The frontier levels are that calculation's too, where the lowest empty one is often a diffuse state, and the dipole is about the centre of mass.", "tests": "Of 464 species that were searched again with twice the starts, 13 came out over 14 kJ/mol lower with outer waters, which is 2.5 powers of ten in a constant, and 13 as much higher. The largest fall was 25 kJ/mol. Of 925 searches of outer waters on ions that had several, 1 ended over 25 kJ/mol above their middle one, or the lower of two. Such a stray is left out, but wouldn't be noticed in a complex with a ligand, which nearly always has only one. In 189 reactions with no outer waters, ωB97M-V/def2-QZVPPD was 2.9 kJ/mol from the main method on average (4.2% of their free energies' mean size). In 189 reactions with no outer waters, ωB97M-V by Psi4 was 0.9 kJ/mol from the main method on average (1.3% of their free energies' mean size).", "runs": "The runs below include those on rival forms, whose warnings needn't apply to the forms that are used."}, "results": [{"model": "with 12 outer waters", "equation": "[NbO(OH)₃(H₂O)₂] + C₂H₅NO₂ ⇌ [NbO(C₂H₄NO₂)(OH)₂(H₂O)] + 2 H₂O", "known_error": "We found too few measured constants of this sort to check it. As a rough guide, this is the check of our binding constants. Against 553 binding constants that were measured, or follow from measured constants, ωB97M-V's values with 12 outer waters were 2.5 powers of ten off on average (50% of their mean size), with a mean error of +1.8.", "scatter": "Independent searches of one solute's outer waters scatter by about 6 kJ/mol, which here is a standard deviation of about 1.4 in the value.", "log₁₀ K of exchange": {"ωB97M-V": 1.1, "PBE0-D3(BJ)": 2.3, "r²SCAN-D4": -0.4, "CCSD(T)": 1.5}, "agreement": "The 4 methods differ in sign, and span 2.7, or 245% of ωB97M-V's value. They share the structures and the model of the water, whose errors aren't in that spread."}, {"model": "with no outer waters", "equation": "[NbO(OH)₃(H₂O)₂] + C₂H₅NO₂ ⇌ [NbO(C₂H₄NO₂)(OH)₂(H₂O)] + 2 H₂O", "known_error": "We found too few measured constants of this sort to check it. As a rough guide, this is the check of our binding constants. Against 553 binding constants that were measured, or follow from measured constants, ωB97M-V's values with no outer waters were 9.3 powers of ten off on average (185% of their mean size), with a mean error of +9.3.", "log₁₀ K of exchange": {"ωB97M-V": 7.3, "PBE0-D3(BJ)": 7.4, "r²SCAN-D4": 5.6, "LC-ωPBE-D3(BJ)": 8.0, "CCSD(T)": 7.7}, "agreement": "The 5 methods agree in sign, and span 2.4, or 33% of ωB97M-V's value. They share the structures and the model of the water, whose errors aren't in that spread.", "in_another_continuum": {"ωB97M-V in C-PCM": 10.1}}], "free_energy's_parts_kJ_per_mol": {"ωB97M-V energy in a vacuum": -195.7, "ωB97M-V SMD solvation": 168.4, "B3LYP-D4 nuclear motion, with spin and symmetry": -14.2, "total with no outer waters": -41.5, "ωB97M-V change to the model with outer waters": 35.4, "total with 12 outer waters": -6.0}, "species": [{"species": "[NbO(OH)₃(H₂O)₂]", "spin": "singlet", "coordination_number": 6, "shape": "distorted octahedral", "opposite_each_other": ["H₂O and O", "H₂O and OH"], "bonds_to_the_centre": [{"donor": "O", "B3LYP-D4_lengths_Å": [1.738], "ωB97M-V_bond_orders": [1.81]}, {"donor": "OH", "B3LYP-D4_lengths_Å": [1.953, 1.971, 1.981], "ωB97M-V_bond_orders": [0.82, 0.78, 0.74]}, {"donor": "H₂O", "B3LYP-D4_lengths_Å": [2.306, 2.452], "ωB97M-V_bond_orders": [0.26, 0.17]}], "ωB97M-V_charges_e": {"Nb": 1.81, "OH, on average": -0.46, "O": -0.71, "H₂O, on average": 0.14}, "most_positive_proton": {"on": "O", "ωB97M-V_charge_e": 0.436, "B3LYP-D4_bond_length_Å": 0.971}, "ωB97M-V_levels_eV": {"highest filled": -10.739, "lowest empty": 0.61}, "ωB97M-V_dipole_D": 14.26, "ωB97M-V_SMD_solvation_energy_kJ_per_mol": -180.0, "CCSD_T1_diagnostic": 0.0206, "B3LYP-D4_zero_point_energy_kJ_per_mol": 235.9, "symmetry_number": 1, "searched": {"relaxations by the learned potential": 264, "constitutions ranked by DFT": 18, "forms that DFT began to relax": 6}, "other_forms": [{"form": "[NbO(OH)₃(H₂O)]", "spin": "singlet", "shape": "trigonal bipyramidal", "donors": {"O": 1, "OH": 3, "H₂O": 1}, "free_energy_above_it_with_no_outer_waters_kJ_per_mol": {"ωB97M-V": -0.7, "PBE0-D3(BJ)": -6.0, "r²SCAN-D4": 1.4, "LC-ωPBE-D3(BJ)": -3.2}}, {"form": "[NbO(OH)₃]", "spin": "singlet", "shape": "tetrahedral", "donors": {"OH": 3, "O": 1}, "free_energy_above_it_with_no_outer_waters_kJ_per_mol": {"ωB97M-V": -1.9, "PBE0-D3(BJ)": -12.2, "r²SCAN-D4": 1.2, "LC-ωPBE-D3(BJ)": -9.0}}], "forms_compared_with_outer_waters": {"about": "Each is from its own search, and as DFT left it. Their free energies are by ωB97M-V and the learned potential's vibrations, and are unsure by about 10 kJ/mol. ", "forms": [{"form": "[NbO(OH)₃(H₂O)₂]", "spin": "singlet", "shape": "octahedral", "donors": {"OH": 3, "O": 1, "H₂O": 2}, "free_energy_kJ_per_mol": 0}, {"form": "[NbO(OH)₃(H₂O)]", "spin": "singlet", "shape": "trigonal bipyramidal", "donors": {"OH": 3, "O": 1, "H₂O": 1}, "free_energy_kJ_per_mol": 29}]}, "its_clusters_with_outer_waters": [{"hydrogen_bonds_given_to_the_outer_waters": 7, "hydrogen_bonds_taken_from_them": 5, "ωB97M-V_charge_on_them_e": 0.13, "B3LYP-D4_bonds_to_the_centre_Å": {"O": [1.759], "OH": [1.932, 1.984, 1.989], "H₂O": [2.206, 2.498]}, "ωB97M-V_chemical_potential_less_that_with_no_outer_waters_kJ_per_mol": -8.4}, {"hydrogen_bonds_given_to_the_outer_waters": 7, "hydrogen_bonds_taken_from_them": 6, "ωB97M-V_charge_on_them_e": 0.07, "B3LYP-D4_bonds_to_the_centre_Å": {"O": [1.76], "OH": [1.939, 1.961, 2.013], "H₂O": [2.227, 2.421]}, "ωB97M-V_chemical_potential_less_that_with_no_outer_waters_kJ_per_mol": 0.2}]}, {"species": "C₂H₅NO₂", "spin": "singlet", "the_ligands'_movable_protons_are_on": {"amine N": 1}, "most_positive_proton": {"on": "N", "ωB97M-V_charge_e": 0.39, "B3LYP-D4_bond_length_Å": 1.029}, "ωB97M-V_most_negative_donor's_charge_e": -0.76, "ωB97M-V_levels_eV": {"highest filled": -9.966, "lowest empty": 1.012}, "ωB97M-V_dipole_D": 15.44, "ωB97M-V_SMD_solvation_energy_kJ_per_mol": -195.6, "CCSD_T1_diagnostic": 0.016, "B3LYP-D4_zero_point_energy_kJ_per_mol": 213.5, "symmetry_number": 1, "searched": {"relaxations by the learned potential": 264, "constitutions ranked by DFT": 4, "forms that DFT began to relax": 11}, "its_clusters_with_outer_waters": [{"hydrogen_bonds_given_to_the_outer_waters": 3, "hydrogen_bonds_taken_from_them": 3, "ωB97M-V_charge_on_them_e": -0.06, "ωB97M-V_chemical_potential_less_that_with_no_outer_waters_kJ_per_mol": -8.4}, {"hydrogen_bonds_given_to_the_outer_waters": 2, "hydrogen_bonds_taken_from_them": 3, "ωB97M-V_charge_on_them_e": -0.11, "ωB97M-V_chemical_potential_less_that_with_no_outer_waters_kJ_per_mol": -5.4}, {"hydrogen_bonds_given_to_the_outer_waters": 3, "hydrogen_bonds_taken_from_them": 5, "ωB97M-V_charge_on_them_e": -0.12, "ωB97M-V_chemical_potential_less_that_with_no_outer_waters_kJ_per_mol": -6.4}]}, {"species": "[NbO(C₂H₄NO₂)(OH)₂(H₂O)]", "spin": "singlet", "coordination_number": 6, "shape": "distorted octahedral", "opposite_each_other": ["H₂O and O", "OH and amine N of C₂H₄NO₂"], "bonds_to_the_centre": [{"donor": "carboxyl O of C₂H₄NO₂", "B3LYP-D4_lengths_Å": [2.099], "ωB97M-V_bond_orders": [0.48]}, {"donor": "amine N of C₂H₄NO₂", "B3LYP-D4_lengths_Å": [2.331], "ωB97M-V_bond_orders": [0.33]}, {"donor": "O", "B3LYP-D4_lengths_Å": [1.728], "ωB97M-V_bond_orders": [1.87]}, {"donor": "OH", "B3LYP-D4_lengths_Å": [1.943, 1.945], "ωB97M-V_bond_orders": [0.84, 0.84]}, {"donor": "H₂O", "B3LYP-D4_lengths_Å": [2.439], "ωB97M-V_bond_orders": [0.17]}], "ωB97M-V_charges_e": {"Nb": 1.81, "C₂H₄NO₂": -0.42, "OH, on average": -0.42, "H₂O": 0.12, "O": -0.67}, "most_positive_proton": {"on": "O", "ωB97M-V_charge_e": 0.432, "B3LYP-D4_bond_length_Å": 0.971}, "ωB97M-V_levels_eV": {"highest filled": -10.399, "lowest empty": 0.698}, "ωB97M-V_dipole_D": 9.71, "ωB97M-V_SMD_solvation_energy_kJ_per_mol": -145.6, "CCSD_T1_diagnostic": 0.0201, "B3LYP-D4_zero_point_energy_kJ_per_mol": 322.1, "symmetry_number": 0.5, "searched": {"relaxations by the learned potential": 704, "constitutions ranked by DFT": 115, "forms that DFT began to relax": 26}, "other_forms": [{"form": "[NbO(C₂H₅NO₂)(OH)₃(H₂O)]", "spin": "singlet", "shape": "octahedral", "donors": {"carboxyl O of C₂H₅NO₂": 1, "OH": 3, "O": 1, "H₂O": 1}, "the_ligands'_movable_protons_are_on": {"amine N": 1}, "free_energy_above_it_with_no_outer_waters_kJ_per_mol": {"ωB97M-V": 24.4, "PBE0-D3(BJ)": 22.8, "r²SCAN-D4": 11.2, "LC-ωPBE-D3(BJ)": 27.7}}, {"form": "[NbO(C₂H₄NO₂)(OH)₂]", "spin": "singlet", "shape": "square pyramidal", "donors": {"amine N of C₂H₄NO₂": 1, "carboxyl O of C₂H₄NO₂": 1, "OH": 2, "O": 1}, "free_energy_above_it_with_no_outer_waters_kJ_per_mol": {"ωB97M-V": 12.2, "PBE0-D3(BJ)": 5.1, "r²SCAN-D4": 11.1, "LC-ωPBE-D3(BJ)": 7.9}}], "B3LYP-D4_harmonic_wavenumbers_cm⁻¹": "56 77 88 105 122 138 159 191 196 208 236 237 268 284 294 322 327 430 496 514 537 569 586 599 624 631 721 922 942 948 1074 1093 1163 1315 1326 1370 1420 1572 1583 1682 3076 3137 3483 3550 3754 3791 3796 3834", "B3LYP-D4_atoms_Å": "Nb 0.000 0.000 0.000; N 1.799 -0.734 -1.288; C 1.548 -0.623 -2.733; C 0.468 0.418 -2.994; O -0.219 0.763 -1.943; O 0.257 0.861 -4.121; H 2.046 -1.693 -1.034; H 2.598 -0.153 -1.020; H 1.166 -1.582 -3.114; H 2.454 -0.370 -3.301; O 1.183 -0.379 1.494; O -1.274 1.285 0.713; O 1.478 1.939 -0.017; O -0.895 -1.468 -0.173; H 1.251 -1.280 1.849; H -2.212 1.055 0.806; H 1.783 2.260 0.847; H 1.146 2.723 -0.483", "its_clusters_with_outer_waters": [{"hydrogen_bonds_given_to_the_outer_waters": 4, "hydrogen_bonds_taken_from_them": 5, "ωB97M-V_charge_on_them_e": 0.01, "B3LYP-D4_bonds_to_the_centre_Å": {"carboxyl O of C₂H₄NO₂": [2.099], "amine N of C₂H₄NO₂": [2.317], "O": [1.739], "OH": [1.921, 1.963], "H₂O": [2.42]}, "ωB97M-V_chemical_potential_less_that_with_no_outer_waters_kJ_per_mol": 6.5}], "the_first_cluster's_B3LYP-D4_atoms_Å": "Nb 0.000 0.000 0.000; N 1.985 -0.504 -1.084; C 1.924 -0.295 -2.538; C 0.742 0.592 -2.897; O -0.117 0.777 -1.946; O 0.617 1.065 -4.030; H 2.225 -1.486 -0.864; H 2.719 0.075 -0.671; H 1.766 -1.258 -3.048; H 2.848 0.146 -2.938; O 1.027 -0.505 1.594; O -1.375 1.157 0.679; O 1.291 2.035 0.216; O -0.808 -1.506 -0.322; H 1.161 -1.470 1.784; H -2.279 0.823 0.965; H 2.045 1.913 0.856; H 0.775 2.786 0.550; O 1.185 -3.169 2.036; H 1.521 -3.529 2.870; H 0.203 -3.335 2.028; O 0.113 2.745 4.318; H -0.049 1.769 4.256; H -0.296 3.024 5.151; O -2.499 -1.353 3.455; H -1.695 -0.846 3.732; H -2.950 -1.602 4.276; O -1.495 -3.292 1.721; H -1.887 -2.675 2.382; H -1.380 -2.733 0.922; O -3.949 2.896 2.838; H -3.991 2.882 3.807; H -3.028 3.191 2.625; O -0.200 0.061 3.963; H 0.264 -0.102 3.101; H 0.337 -0.400 4.626; O -3.708 0.389 1.663; H -3.379 -0.236 2.350; H -3.885 1.232 2.143; O 3.155 1.227 1.962; H 3.073 1.730 2.807; H 2.506 0.491 2.021; O -1.370 3.513 2.072; H -1.307 2.693 1.527; H -0.832 3.312 2.871; O 2.862 2.775 4.225; H 1.880 2.808 4.335; H 3.193 2.371 5.041; O -1.696 2.534 -4.504; H -0.875 2.014 -4.341; H -1.658 2.765 -5.444; O 2.409 -3.341 -0.446; H 3.328 -3.629 -0.338; H 2.025 -3.370 0.460"}], "run_times": ["a search by a learned potential (OrbMol-v2, with a cheap continuum), with single points by B3LYP-D4 in C-PCM water in PySCF, 6 runs (3 to 24 atoms): 18 to 500 s each on 8 vCPUs (AMD EPYC, Intel Xeon).", "relaxation of the likeliest forms by B3LYP-D4 in C-PCM water, in PySCF, 5 runs (14 to 21 atoms): 191 to 658 s each on 8 vCPUs (AMD EPYC, Intel Xeon).", "a search by a learned potential (OrbMol-v2, with a cheap continuum), with single points and forces by B3LYP-D4 in C-PCM water in PySCF, 3 runs (17 to 24 atoms): 160 to 717 s each on 8 vCPUs (AMD EPYC, Intel Xeon).", "relaxation of the likeliest forms by B3LYP-D4 in C-PCM water, in PySCF, 3 runs (3 to 10 atoms): 17 to 198 s each on 4 vCPUs (AMD EPYC).", "vibrations by B3LYP-D4 in C-PCM water, in PySCF, 4 runs (3 to 11 atoms): 5 to 225 s each on 4 vCPUs (AMD EPYC).", "def2-TZVPD single points in PySCF, in four functionals in SMD water, and in ωB97M-V also in C-PCM and a vacuum, 17 runs (3 to 21 atoms): 11 to 752 s each on 4 vCPUs (AMD EPYC, Intel Xeon).", "vibrations by B3LYP-D4 in C-PCM water, in PySCF, 4 runs (14 to 21 atoms): 190 to 456 s each on 16 vCPUs (AMD EPYC).", "a search for forms with more bound waters by a learned potential (OrbMol-v2, with a cheap continuum), with single points by B3LYP-D4 in C-PCM water in PySCF, 2 runs (17 to 21 atoms): 44 to 50 s each on 8 vCPUs (AMD EPYC, Intel Xeon).", "a search of outer waters by a learned potential (OrbMol-v2, with a cheap continuum), 8 runs (44 to 54 atoms): 322 to 1,175 s each on 32 vCPUs (AMD EPYC, Intel Xeon).", "relaxation with outer waters by B3LYP-D4 in C-PCM water, in PySCF, 13 runs (44 to 54 atoms): 357 to 1,544 s each on 16 vCPUs (AMD EPYC, Intel Xeon).", "a search of outer waters by a learned potential (OrbMol-v2, with a cheap continuum), with a closed-shell stand-in for the centre, 5 runs (44 to 54 atoms): 862 to 1,288 s each on 32 vCPUs (AMD EPYC, Intel Xeon).", "def2-TZVPD single points in PySCF, in three functionals in SMD water, 7 runs (44 to 50 atoms): 569 to 1,120 s each on 16 vCPUs (AMD EPYC, Intel Xeon).", "vibrations with outer waters by B3LYP-D4 in C-PCM water, in PySCF, 9 runs (46 to 54 atoms): 1,294 to 2,518 s each on 32 vCPUs (AMD EPYC, Intel Xeon).", "def2-TZVPD single points in PySCF, in three functionals in SMD water (54 atoms): 767 s on 32 vCPUs (AMD EPYC)."]}